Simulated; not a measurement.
{"formula": "TiNbMnRu", "space_group": "P4mm", "property": "orbital make-up of the electronic states", "method": {"name": "r²SCAN, with Löwdin's projections of the states", "program": "our DFT code", "known_error": "In our tests on 61 crystals, our DFT code and VASP agreed within 0.05 eV on a centre and 1 point on a share nine times in ten, but another choice of orbitals often changes a share by 10 to 60% of itself, and typically moves a centre by 0.1 eV, or by 0.3 for an early metal's d and 0.7 for a metal's p."}, "notes": ["Our DFT code projects the states on free atoms' orbitals, made orthogonal by Löwdin's method, and our own script averages over energy, so counts and shares are approximate.", "A shell's centre is the mean energy of the middle 80% of its filled states, over all its element's atoms, and its marks are the means around their 10% and 90% points. Its count includes its share of the bonds, so a formally empty shell has one too.", "Energies are from the Fermi level, and states are counted down to −12 eV, or −17 for Ti 3d and Nb 4d. A shell may have gaps between its marks, so its centre is a mean and needn't be a level. Weight in a distant band can pull a mark far out, and the centre too.", "Densities of states are of both spins, and are converged to about 5%, except beside narrow peaks and in dips. Those at the Fermi level are averaged over about 0.1 eV, so beside a steep edge they take in its tail.", "The rest of the states lies in shells that aren't named, such as most elements' outer s, or in no orbital, as between the atoms. Most metals' empty p shells aren't projected on, so their neighbours' counts and shares take in part of that weight."], "values": {"filled_shells": {"Ti 3d": {"electrons_per_atom": 2.8, "centre_eV": -2.38, "lower_mark_eV": -4.3, "upper_mark_eV": -1.0}, "Nb 4d": {"electrons_per_atom": 4.2, "centre_eV": -3.09, "lower_mark_eV": -4.8, "upper_mark_eV": -1.3}, "Mn 3d": {"electrons_per_atom": 6.0, "centre_eV": -1.83, "lower_mark_eV": -3.4, "upper_mark_eV": -0.9}, "Ru 4d": {"electrons_per_atom": 7.3, "centre_eV": -3.16, "lower_mark_eV": -4.7, "upper_mark_eV": -1.5}}, "states_at_the_fermi_level_per_eV_per_atom": 0.25, "mean_states_per_eV_per_atom_in_ranges_from_the_fermi_level": {"−1.5 to 0 eV": 0.8, "−0.3 to 0 eV": 0.19, "0 to 0.3 eV": 0.37, "0 to 1.5 eV": 1.28}, "shares_at_the_fermi_level_percent": {"Mn 3d": 23, "Nb 4d": 22, "Ti 3d": 19, "Ru 4d": 15, "the rest": 21}, "states_at_the_fermi_level_per_eV_per_atom_of_its_element": {"Ti 3d": 0.19, "Nb 4d": 0.22, "Mn 3d": 0.23, "Ru 4d": 0.16}}, "structure": {"cell": {"a": 3.062, "c": 6.126}, "sites": [["Ti", "1a", 0, 0, 0], ["Nb", "1a", 0, 0, 0.4813], ["Mn", "1b", 0.5, 0.5, 0.241], ["Ru", "1b", 0.5, 0.5, 0.7477]], "relaxed_in": "r²SCAN", "starting_structure": "a calculated one from the Alexandria database"}, "ground_state": {"method": "r²SCAN", "program": "our DFT code", "energy_above_hull_meV_per_atom": 70, "magnetic_order": "none"}, "notes_on_the_results": {"notes": ["Within 1.5 eV of the Fermi level the density of states, per eV and atom and averaged over about 0.1 eV, is highest (2.61) at +1.15 eV. Within 1.5 eV of the Fermi level it is lowest (0.18) at −0.15 eV."]}, "run_times": {"this_property": ["Our DFT code, r²SCAN single point with density of states (4 atoms, 864 k-points, 4,851-point k-mesh for the density of states): 39 s on 4 vCPUs (AMD EPYC)."]}}